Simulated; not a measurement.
{"formula": "RbBeAsO4", "space_group": "Pna2_1", "property": "refractive index and optical absorption", "method": {"name": "r²SCAN by independent particles, moved to HSE06's gap, without excitons, local fields, phonons or spin–orbit coupling", "program": "dft", "known_error": "In our tests on 54 crystals with direct gaps over 1.2 eV, it missed the refractive index measured below the gap by 3% on average, while Abbe numbers were about a quarter too high, and absorption near the edge was often only half the measured."}, "notes": ["The onsets share the error of HSE06's gap. In our tests on 19 crystals other than halides to which it gave over 6 eV, HSE06 missed the measured gap, mostly an edge of absorption, by 0.65 eV on average, and was usually too narrow.", "The remaining notes are on the crystal's structure and ground state.", "The gap in r²SCAN is typically 20 to 30% too narrow, by our tests."], "values": {"refractive_index_at_long_wavelengths": 1.62, "electronic_permittivity": 2.62, "refractive_index_at_589_nm": 1.63, "refractive_index_at_589_nm_by_polarisation": {"along a": 1.64, "along b": 1.63, "along c": 1.63}, "birefringence_at_long_wavelengths": 0.004, "birefringence_at_589_nm": 0.005, "abbe_number": 65, "onset_of_direct_absorption_at_1_per_μm_eV": 6.86, "onset_above_band_gap_eV": 0.84, "onset_of_direct_absorption_at_10_per_μm_eV": 7.29, "direct_absorption_at_589_nm_per_μm": 0, "efficiency_of_an_ideal_solar_cell_0.5_μm_thick_by_direct_absorption_percent": 0.0}, "structure": {"cell": {"a": 8.979, "b": 8.808, "c": 5.101}, "sites": [["Rb", "4a", 0.0046, 0.2045, 0], ["Be", "4a", 0.1814, 0.4094, 0.4924], ["As", "4a", 0.183, 0.5836, 0.9908], ["O", "4a", -0.0016, 0.6049, 0.9836], ["O", "4a", 0.241, 0.4433, 0.7885], ["O", "4a", 0.2441, 0.2477, 0.3839], ["O", "4a", 0.2425, 0.5445, 0.2971]], "relaxed_in": "r²SCAN", "starting_structure": "a guess, made by putting other elements into another crystal's structure, and relaxing or resizing it with learned potentials"}, "ground_state": {"method": "r²SCAN", "program": "dft", "energy_above_hull_meV_per_atom": 0, "magnetic_order": "none"}, "notes_on_the_results": {"notes": ["Every transition is moved up by 1.19 eV, which makes the least direct gap 6.02 eV, as in HSE06. That is also its band gap.", "The transition across r²SCAN's least direct gap, at Γ, is forbidden or nearly so: its Kane energy 2|p|²/m is under 0.01 eV. The first transition at that point whose mean Kane energy is 1 eV or more lies 0.94 eV higher.", "Direct absorption that is under 1 per μm, but can still matter in a thick piece, begins at the least direct gap of 6.02 eV.", "Some polarisation reaches 1 per μm at 6.81 eV, and at 6.98 eV all of them do, a spread of 0.17 eV. By axis, it is first reached at 6.98 eV along a, 6.94 eV along b and 6.81 eV along c.", "Up to 13 eV, the mean ε₂, smoothed by 0.1 eV, has peaks of 2.1 at 8.5 eV and 2.8 at 12.0 eV."]}, "run_times": {"this_property": ["HSE06 single point with band energies (28 atoms, 16 k-points, bands at 1 k-point): 19 s on 16 vCPUs (Intel Xeon).", "r²SCAN single point with independent-particle optics (28 atoms, 54 k-points, 186 bands, k·p interpolation between the k-points): 94 s on 4 vCPUs (Intel Xeon).", "r²SCAN single point with independent-particle optics (28 atoms, 54 k-points, 1 k-point for the optics, 54 empty bands): 50 s on 4 vCPUs (Intel Xeon).", "Together these used 15 vCPU-minutes."]}}